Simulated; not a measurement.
{"formula": "GaAl2Te3", "space_group": "C2/m", "property": "lattice thermal conductivity", "of": {"temperature_K": 600}, "method": {"name": "the phonons' Boltzmann equation with three-phonon, four-phonon and isotope scattering, and wave-like tunnelling between branches, on forces from r²SCAN+rVV10", "program": "The DFT code, phono3py 4.13 and FourPhonon 1.3, with our own scripts for the force constants", "known_error": "In our test of r²SCAN+rVV10 near 300 K on 14 crystals of layers or chains, and none of molecules, it was typically a factor of 1.4 from the measured value, and mostly too high."}, "notes": ["Ga and Al are ordered here on sites with like surroundings, over which a real sample may mix them at random. The conductivity is the ordered model's. Scattering by disorder is left out, so the disordered alloy's may be several times lower, above all where it mixes unlike masses.", "The conductivity is a mean over directions, for the perfect lattice as it is at 0 K, whether or not that survives to this temperature.", "The force constants were fitted to the forces in 118 randomly displaced supercells, with Born charges found by perturbation theory with r²SCAN.", "Across weak bonds the value is the least sure: in three layered crystals, other random supercells moved it by 11 to 24%, and the ratio of the best direction to the worst by up to 37%.", "The strongest bonds set the cubic forces' share, which says little of a loosely held atom.", "The carriers' medians are weighted by the heat that each mode carries, and that of the free path needn't be the product of the other two. These medians follow whichever modes still carry the heat, so more scattering can raise them.", "The carriers' speed along a direction is only its part that way, and the figures that name no direction are of the mean.", "Branches are counted from the lowest at each wavevector.", "The phonons' mesh has 714 wavevectors, and a listed mode's share of the heat is that of all its equivalent wavevectors together. The modes nearest Γ also stand for the longer waves that the mesh misses, so their shares, and those of the lowest frequencies, depend on the mesh. The four-phonon rates are sampled at random, so the lifetime and share of a mode that is scattered mostly that way can be far off.", "Tunnelling between branches is in the conductivity, and is left out of the shares of the heat and of the medians.", "An element's sites are numbered in the order in which the structure lists them.", "Wavevectors q are in the reciprocal axes of the conventional cell.", "The values leave out spin–orbit coupling.", "The remaining notes are on the crystal's structure and ground state.", "The gap in r²SCAN+rVV10 is typically 20 to 30% too narrow, by our tests."], "values": {"conductivity_W_per_m_K": 2.6, "conductivity_by_axis_W_per_m_K": {"a": 0.91, "b": 5.2, "c": 1.2}, "principal_conductivities_W_per_m_K": [0.51, 2.0, 5.2], "isotopically_pure_conductivity_W_per_m_K": 2.6, "conductivity_in_100_nm_grains_W_per_m_K": 1.8, "conductivity_by_axis_within_one_100_nm_grain_W_per_m_K": {"a": 0.62, "b": 3.8, "c": 0.86}, "frequency_below_which_heat_is_carried_in_100_nm_grains_cm-1": {"50%": 44, "90%": 86}, "percent_of_heat_by_the_lowest_three_branches_in_100_nm_grains": 51, "lattice_thermal_diffusivity_mm2_per_s": 2.0, "isochoric_heat_capacity_MJ_per_m3_K": 1.31, "heat_carriers": {"median_free_path_nm": 27, "median_speed_km_per_s": 1.6, "median_lifetime_ps": 15, "percent_of_heat_capacity_that_carries_half_the_heat": 2.3}, "heat_carriers_along_the_best_direction": {"median_speed_km_per_s": 1.4, "median_lifetime_ps": 13, "percent_of_heat_capacity_that_carries_half_the_heat": 2.3}, "heat_carriers_along_the_worst_direction": {"median_speed_km_per_s": 0.67, "median_lifetime_ps": 19, "percent_of_heat_capacity_that_carries_half_the_heat": 0.53}, "frequency_below_which_heat_is_carried_cm-1": {"50%": 38, "90%": 81}, "percent_of_heat_by_frequency_cm-1": {"0 to 10": 4, "10 to 20": 15, "20 to 30": 19, "30 to 40": 16, "40 to 50": 14, "50 to 60": 8, "60 to 70": 6, "70 to 80": 7, "80 to 90": 4, "90 to 100": 2, "over 100": 4}, "percent_of_heat_by_branch": {"1": 15, "2": 25, "3": 21, "4": 7, "5": 5, "6": 3, "7 to 36": 24}, "modes_that_carry_the_most_heat": [{"branch": 3, "at": "q = (0, 1/17, 1/7)", "equivalent_wavevectors": 4, "frequency_cm-1": 23, "speed_km_per_s": 3.6, "lifetime_ps": 64, "percent_of_heat": 3.2}, {"branch": 2, "at": "q = (0, 0, 1/7)", "equivalent_wavevectors": 2, "frequency_cm-1": 7, "speed_km_per_s": 1.9, "lifetime_ps": 350, "percent_of_heat": 2.7}, {"branch": 3, "at": "q = (0, 1/17, 0)", "equivalent_wavevectors": 2, "frequency_cm-1": 20, "speed_km_per_s": 4.0, "lifetime_ps": 70, "percent_of_heat": 2.5}, {"branch": 2, "at": "q = (1/3, 1/17, 0)", "equivalent_wavevectors": 4, "frequency_cm-1": 15, "speed_km_per_s": 2.0, "lifetime_ps": 89, "percent_of_heat": 1.7}, {"branch": 3, "at": "q = (1/3, 1/17, 0)", "equivalent_wavevectors": 4, "frequency_cm-1": 27, "speed_km_per_s": 3.4, "lifetime_ps": 26, "percent_of_heat": 1.4}, {"branch": 3, "at": "q = (1/3, 0, 0)", "equivalent_wavevectors": 2, "frequency_cm-1": 18, "speed_km_per_s": 2.8, "lifetime_ps": 50, "percent_of_heat": 1.2}, {"branch": 3, "at": "q = (0, 0, 1/7)", "equivalent_wavevectors": 2, "frequency_cm-1": 16, "speed_km_per_s": 3.4, "lifetime_ps": 47, "percent_of_heat": 1.2}, {"branch": 2, "at": "q = (0, 1/17, 1/7)", "equivalent_wavevectors": 4, "frequency_cm-1": 16, "speed_km_per_s": 2.4, "lifetime_ps": 48, "percent_of_heat": 1.1}], "heat_capacity_weighted_anharmonic_linewidth_percent_of_frequency": 2.1, "cubic_forces_at_classical_thermal_displacements_percent_of_harmonic": 25, "four_phonon_percent_of_heat_carrying_phonons_scattering": 17, "tunnelling_percent_of_conductivity": 3}, "structure": {"cell": {"a": 17.849, "b": 4.083, "c": 10.626, "beta": 105.17}, "sites": [["Ga", "4i", 0.2403, 0, 0.3103], ["Al", "4i", 0.1356, 0, 0.4232], ["Al", "4i", 0.4342, 0, 0.9159], ["Te", "4i", 0.1576, 0, 0.0587], ["Te", "4i", 0.1606, 0, 0.6785], ["Te", "4i", 0.4577, 0, 0.6734]], "relaxed_in": "r²SCAN+rVV10", "starting_structure": "a calculated one from the Open Quantum Materials Database"}, "ground_state": {"method": "r²SCAN+rVV10", "program": "dft", "energy_above_hull_meV_per_atom": 0, "magnetic_order": "none"}, "notes_on_the_results": {"notes": ["The direction of the lowest principal value lies 31° from a.", "The conductivity would be 26% higher without four-phonon scattering, and 10% lower in the relaxation-time approximation.", "Our own correction for the longest sound waves, which phono3py's mesh samples poorly, gives 8% of the conductivity.", "The grains' walls are taken to scatter every phonon. The conductivity in grains includes 0.07 W/(m K) of tunnelling, which was calculated again with the walls' scattering added to the modes' widths. The values by axis within one grain include tunnelling.", "By the fitted force constants, the lowest optical mode at Γ is 43 cm⁻¹, moving the atoms mostly along a, with 76% of its kinetic energy on Te (35% on Te3 and 27% on Te2) and 16% on Ga; and the lowest mode of the waves that double the cell, at q = (0, 0, 1/2), is 13 cm⁻¹, with 83% of its kinetic energy on Te (43% on Te1 and 24% on Te3) and 11% on Al. Under 40 cm⁻¹ the fit can be off by tens of cm⁻¹, and can hide a weak instability. A mode can be low because its atoms are heavy, so these shares needn't show which atom is held most loosely.", "A separate calculation of its harmonic spectrum, by frozen waves, found no imaginary mode at its own wavevectors."]}, "run_times": {"this_property": ["Drawing of randomly displaced supercells: 1 s on 4 vCPUs (Intel Xeon).", "r²SCAN+rVV10 single point, 122 runs: from 7 s (36 atoms, 2×2×2 k-mesh) to 44 s (60 atoms, 18 k-points) on 16 vCPUs (AMD EPYC), summing to 28 min.", "r²SCAN DFPT permittivity and Born charges with their ground state (12 atoms, 60 k-points, 160-point k-mesh for the density and further k-points of its own for the field's response): 18 min on 4 vCPUs (AMD EPYC 7R43).", "phono3py and FourPhonon, phonon Boltzmann transport with three-phonon scattering and randomly sampled four-phonon processes, after a fit of force constants to given forces (12 atoms, 714 three-phonon q-points): 5.0 min on 16 vCPUs (Intel Xeon).", "Together these used 9.9 vCPU-hours."]}}